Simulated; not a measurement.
{"formula": "K2PtRh2O6", "space_group": "C2/m", "property": "relaxed structure and formation energy", "method": {"name": "r²SCAN", "program": "dft", "known_error": "On oxides and halides in our tests, it missed measured formation enthalpies by 0.07 eV per atom and volumes by 1% on average. Its competing phases and elements may have used any of our builds. Put on one zero, their energies agreed within 0.13 meV per atom in nine of ten, but about one magnetic run in fifty ended in another state."}, "notes": ["A learned potential took the relaxation's first steps, and DFT finished it. No distortion of lower symmetry was looked for, except any that an order of spins or orbitals brings, so the crystal may be unstable against one.", "The values with spin–orbit coupling rest on a further run, with no atom moved. All the others leave it out.", "The hull is built from a list of measured and predicted phases of these elements, in the same method. Most of those were relaxed by a learned potential and then loosely by DFT, which in a few left the potential's cell as it was.", "In our tests the cohesive energies of 22 transition metals missed by 0.4 eV per atom on average, and a compound carries its elements' errors in proportion.", "A label such as O1 counts that element's sites, in the structure's order.", "The formation energy is relative to bcc K, fcc Pt, fcc Rh and O₂ molecules.", "Our list of phases has no other structure of this formula, so none was compared.", "In our tests on compounds of Rh, Ir, Pd, Pt or Au with oxygen or a halogen, the gap in r²SCAN was typically 30 to 50% narrower than HSE06's, which may itself be too wide."], "structure": {"cell": {"a": 5.419, "b": 9.387, "c": 6.206, "beta": 107.41}, "sites": [["K", "4g", 0, 0.1687, 0], ["Pt", "2c", 0, 0, 0.5], ["Rh", "4h", 0, 0.3336, 0.5], ["O", "4i", 0.2745, 0, 0.3337], ["O", "8j", 0.2223, 0.1655, 0.6658]], "relaxed_in": "r²SCAN", "before_relaxation": {"source": "a calculated one from the Alexandria database", "space_group": "C2/m", "cell": {"a": 5.513, "b": 9.551, "c": 6.269, "beta": 107.52}, "sites": [["K", "4g", 0, 0.1685, 0], ["Pt", "2c", 0, 0, 0.5], ["Rh", "4h", 0, 0.3336, 0.5], ["O", "4i", 0.2752, 0, 0.3348], ["O", "8j", 0.2219, 0.166, 0.6645]]}}, "values": {"formation_energy_eV_per_atom": -1.178, "energy_above_hull_meV_per_atom": 0, "cohesive_energy_eV_per_atom": 4.39, "band_gap_eV": 1.74, "gap_is_direct": false, "least_direct_gap_eV": 1.97, "density_g_per_cm3": 6.34, "volume_Å3_per_atom": 13.69, "magnetic_order": "none", "formation_energy_with_spin_orbit_eV_per_atom": -1.187, "band_gap_with_spin_orbit_eV": 1.75, "least_direct_gap_with_spin_orbit_eV": 1.97, "dimensions_of_bonding": 3, "is_polar": false, "nearest_neighbours_Å": {"Pt–O": 2.04, "Rh–O": 2.06, "K–O": 2.67}, "neighbours": {"K": "6 O (2 at 2.67, 2 at 2.68 and 2 at 2.69 Å)", "Pt": "6 O (4 at 2.04 and 2 at 2.05 Å) [PtO₆ octahedron, angles 81 to 99°]", "Rh": "6 O at 2.06 Å [RhO₆ octahedron, angles 80 to 99°]", "O1": "1 Pt at 2.05 Å, 2 Rh at 2.06 Å and 2 K at 2.68 Å", "O2": "1 Pt at 2.04 Å, 2 Rh at 2.06 Å and 2 K at 2.67 and 2.69 Å"}, "shortest_distances_of_other_pairs_Å": {"K–K": 3.11, "Rh–Rh": 3.12, "Pt–Rh": 3.13, "K–Rh": 3.46, "K–Pt": 3.48}, "lowest_mixture_of_other_formulas": [{"formula": "K3PtRh3O8", "space_group": "R-3m", "share_of_atoms": 0.754, "formation_energy_eV_per_atom": -1.2, "structure_is_from": "Alexandria"}, {"formula": "K2Pt3O7", "space_group": "Pnma", "share_of_atoms": 0.139, "formation_energy_eV_per_atom": -1.0, "structure_is_by_analogy": true}, {"formula": "KRh4O8", "space_group": "I4/m", "share_of_atoms": 0.101, "formation_energy_eV_per_atom": -1.118, "structure_is_from": "Alexandria"}, {"formula": "Pt", "share_of_atoms": 0.006}], "energy_above_that_mixture_meV_per_atom": -21}, "notes_on_the_results": {"notes": ["Through its 6 O, Pt shares edges with 6 Rh. Through its 6 O, Rh shares edges with 3 Pt and 3 Rh. That count leaves out K.", "The relaxed crystal is itself among the listed phases, one from Alexandria.", "No moments survive from a start with parallel spins.", "The band gap is indirect, from a point near k = (0.25, 0, −0.58) to a point near k = (0.6, 0.03, −0.48). The least direct gap lies at a point near k = (0.5, 0, −0.49). Here k is in the reciprocal axes of the conventional cell."]}, "run_times": {"relaxation_and_ground_state": ["The learned potential PET-MAD, first guess at the structure, which DFT may not use (11 atoms): 10 s on 4 vCPUs (AMD EPYC).", "r²SCAN single point, 3 runs (11 atoms): from 8 s (45 k-points) to 24 s (240 k-points) on 4 vCPUs (Intel Xeon), summing to 49 s.", "r²SCAN relaxation (11 atoms, 63 k-points, 5 steps): 18 s on 4 vCPUs (Intel Xeon).", "r²SCAN single point with band energies (11 atoms, 80 k-points, bands at 116 k-points): 8 s on 16 vCPUs (Intel Xeon).", "r²SCAN single point with band energies, 2 runs (11 atoms, 80 k-points): 10 s (bands at 17 k-points) and 18 s (bands at 81 k-points) on 4 vCPUs (Intel Xeon).", "r²SCAN+SOC single point with band energies (11 atoms, 45 k-points, bands at 15 k-points): 20 s on 16 vCPUs (Intel Xeon).", "Together these used 14 vCPU-minutes."]}}